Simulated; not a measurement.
{"formula": "ThNI", "space_group": "P4/nmm", "property": "infrared spectrum", "method": {"name": "r²SCAN+rVV10, from the harmonic vibrations at Γ and the Born charges, with the response to a field in r²SCAN", "program": "dft", "known_error": "In our tests of r²SCAN on 200 measured infrared and Raman lines of 41 crystals, half of the frequencies were within 1.6% and nine in ten within 7%, soft ones worst, but no intensity was compared with a measurement."}, "notes": ["By symmetry, the optical modes are 2A1g + B1g + 3Eg, seen in Raman spectra alone; and 2A2u + 2Eu, seen in infrared spectra alone.", "Only a few kinds of bond are examined in naming a mode's motion, so it may also stretch others.", "The lines are at their harmonic, transverse frequencies. Stability away from Γ wasn't calculated. Intensities are areas, averaged over directions and for a mole of the formula as it's written. A relative one has the largest as 100, and is null where symmetry forbids the line. Brackets give the direction of the field that is absorbed. Only the main shares of the kinetic energy are given.", "The values leave out spin–orbit coupling.", "The remaining notes are on the crystal's structure and ground state.", "The gap in r²SCAN+rVV10 is typically 20 to 30% too narrow, by our tests.", "With spin–orbit coupling a gap in r²SCAN+rVV10 is usually too narrow, so it needn't be nearer the real one than the gap without."], "structure": {"origin_choice": 2, "cell": {"a": 4.108, "c": 9.268}, "sites": [["Th", "2c", 0.25, 0.25, 0.1227], ["N", "2a", 0.75, 0.25, 0], ["I", "2c", 0.25, 0.25, 0.6643]], "relaxed_in": "r²SCAN+rVV10", "starting_structure": "a calculated one from the Materials Project"}, "values": {"infrared_active_lines": 4, "strongest_line_cm-1": 365, "its_intensity_km_per_mol": 3008, "total_intensity_km_per_mol": 3555, "highest_polar_longitudinal_frequency_cm-1": 619, "lines": [{"frequency_cm-1": 63, "symmetry": "Eg", "relative_intensity": null, "raman_active": true, "kinetic_energy": "I 99%"}, {"frequency_cm-1": 63, "symmetry": "Eu (⊥ c)", "relative_intensity": 3, "raman_active": false, "kinetic_energy": "I 66%, Th 33%"}, {"frequency_cm-1": 93, "symmetry": "A1g", "relative_intensity": null, "raman_active": true, "kinetic_energy": "I 96%"}, {"frequency_cm-1": 98, "symmetry": "A2u (∥ c)", "relative_intensity": 0, "raman_active": false, "kinetic_energy": "I 66%, Th 33%"}, {"frequency_cm-1": 116, "symmetry": "Eg", "relative_intensity": null, "raman_active": true, "kinetic_energy": "Th 99%"}, {"frequency_cm-1": 180, "symmetry": "A1g", "relative_intensity": null, "raman_active": true, "kinetic_energy": "Th 96%"}, {"frequency_cm-1": 365, "symmetry": "Eu (⊥ c)", "relative_intensity": 100, "raman_active": false, "kinetic_energy": "N 95%", "motion": "stretches Th–N"}, {"frequency_cm-1": 376, "symmetry": "B1g", "relative_intensity": null, "raman_active": true, "kinetic_energy": "N 100%", "motion": "stretches Th–N"}, {"frequency_cm-1": 539, "symmetry": "Eg", "relative_intensity": null, "raman_active": true, "kinetic_energy": "N 100%", "motion": "stretches Th–N"}, {"frequency_cm-1": 571, "symmetry": "A2u (∥ c)", "relative_intensity": 14, "raman_active": false, "kinetic_energy": "N 95%", "motion": "stretches Th–N"}]}, "ground_state": {"method": "r²SCAN+rVV10", "program": "dft", "energy_above_hull_meV_per_atom": 0, "magnetic_order": "none"}, "notes_on_the_results": {"notes": ["The Born charges, as means over directions and each element's atoms, are 5.14 for Th, −3.76 for N and −1.38 for I. A line's dipole needn't follow from the mean Born charges, since their principal values run from 3.34 to 6.04 for Th, from −4.46 to −2.37 for N and from −1.58 to −0.97 for I."]}, "run_times": {"this_property": ["r²SCAN+rVV10 finite-difference Γ-point phonons with their ground state (6 atoms, 64 k-points): 24 s on 16 vCPUs (AMD EPYC).", "r²SCAN DFPT permittivity and Born charges with their ground state (6 atoms, 64 k-points, further k-points of its own for the field's response): 27 s on 4 vCPUs (AMD EPYC).", "Together these used 8.2 vCPU-minutes."]}}